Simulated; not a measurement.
{"material": "amorphous Hf₃₆La₂₇Al₂₀Lu₁₇ oxynitride with 11% N", "family": "amorphous high-κ oxides", "design": {"base": "Hf", "second": "Lu", "second_percent": 17, "third": "Al", "third_percent": 20, "fourth": "La", "fourth_percent": 27, "nitrogen": 11}, "nominal_atomic_percent": {"Al": 7.71, "Hf": 13.89, "La": 10.41, "Lu": 6.56, "N": 6.76, "O": 54.67}, "method": "One cell of this glass, which learned potentials quenched from the melt and DFT then relaxed. One cell's values scatter about the glass's. Springs kept the hot anions from pairing. So fast a quench leaves more disorder than a real glass has, and the composition may really crystallise or unmix. VASP then calculated the cells in r²SCAN+rVV10 at one k-point, without spin. A cell counts as relaxed if no force is over 0.15 eV/Å. A learned potential proposes how the ions follow a strain or a field, and directions in which it slides are pinned. That can leave one cell's modulus a fifth too high. The moduli are Voigt's averages, an upper bound. Neighbours are counted within 1.32 times the cation's usual distance to its three nearest anions, and their means are over the cations. The mean bond length averages each kind of bond's median. The formation energy is from the elements' crystals and molecules, whose runs had their own cutoff and k-meshes, with no correction. The electrons' responses are plain r²SCAN's. The spectrum is of independent electrons on a finer mesh, with the empty bands raised by HSE06's shift. Tauc's line is fitted where α is 30,000 to 200,000 per cm, and no gap is given where it ends well below the cells' lowest transitions. The index is at 633 nm, from ε∞ in a finite field, with that spectrum's dispersion.", "check_against_measurements": {"summary": "Against measurements on dense films and bulk glasses of oxides and oxynitrides, this method's mean error, and its root-mean-square error in a change, were: density 1% low and 5% (45 cases); Young's modulus 18% low and 21% (29 cases); index 1% high and 3% (34 cases); dielectric constant κ 3% low and 37% (76 cases); Tauc gap 13% low and 23% (31 cases, and 1 with no value). Over amorphous materials of all sorts, they were 1% high and 2% for 50 bond lengths, and 1% high and 13% for 53 coordination numbers. No formation energy or thermal conductivity was compared.", "properties": {"density": {"bar": "met", "least_change_taken_as_resolved": "12%"}, "Young's modulus": {"bar": "missed, with an error in a change of 21% (23% among films), against a bar of 11% and 64% for predicting no change", "least_change_taken_as_resolved": "26%"}, "refractive index": {"bar": "missed, with an error in a change of 4.1% among films, against a bar of 3.5% and 19% for predicting no change", "least_change_taken_as_resolved": "7%"}, "dielectric constant κ": {"bar": "missed, with an error in a change of 37% (45% among films), against a bar of 15% and 90% for predicting no change", "least_change_taken_as_resolved": "57%"}, "Tauc gap": {"bar": "missed, with an error in a change of 23%, against a bar of 9% and 39% for predicting no change", "least_change_taken_as_resolved": "26%"}, "mean bond length": {"bar": "missed, with an error in a change of 2.7% among films, against a bar of 2% and 22% for predicting no change", "least_change_taken_as_resolved": "4%"}, "mean coordination number": {"bar": "missed, with an error in a change of 13% (15% among films), against a bar of 10% and 69% for predicting no change", "least_change_taken_as_resolved": "17%"}}}, "atoms_in_the_cell": {"Al": 8, "Hf": 14, "La": 11, "Lu": 6, "N": 7, "O": 55}, "density_g_per_cm3": 7.179, "youngs_modulus_gpa": 115.939, "mean_coordination": 5.872, "mean_bond_length_angstrom": 2.21, "formation_energy_ev_per_atom": -3.398, "static_dielectric_constant": 15.848, "refractive_index": 2.033, "tauc_gap_ev": 4.044, "bulk_modulus_gpa": 105.086, "shear_modulus_gpa": 44.046, "electronic_dielectric_constant": 3.99, "hse06_gap_between_levels_at_gamma_ev": 3.756, "failures": [], "structure_from_the_learned_potential": {"cubic_cell_side_angstrom": 11.357, "positions_angstrom": {"Al": [[3.402, 5.966, 4.551], [4.789, 3.519, 4.793], [2.799, 4.47, 7.554], [2.202, 3.577, 1.366], [0.711, 6.692, 6.131], [4.786, 5.536, 2.033], [4.093, 7.992, 1.693], [7.378, 3.074, 4.854]], "Hf": [[5.319, 0.837, 10.629], [10.308, 8.755, 2.74], [9.641, 11.087, 0.848], [1.261, 6.57, 2.423], [0.814, 0.863, 2.721], [9.951, 9.26, 6.367], [8.458, 5.859, 6.505], [11.334, 1.921, 10.474], [2.824, 1.666, 8.943], [4.386, 10.217, 8.632], [4.714, 7.367, 7.348], [5.572, 4.411, 7.632], [5.06, 1.221, 6.596], [11.148, 4.472, 7.997]], "La": [[10.101, 8.065, 10.206], [7.725, 10.538, 8.628], [1.795, 9.93, 0.299], [2.187, 6.797, 9.857], [1.593, 1.683, 5.882], [6.606, 9.495, 1.018], [10.602, 4.283, 4.01], [4.362, 0.708, 3.092], [7.59, 2.453, 1.667], [7.957, 6.175, 1.906], [2.635, 9.022, 4.352]], "Lu": [[7.916, 11.089, 4.353], [1.052, 10.139, 8.051], [8.273, 3.004, 9.442], [9.74, 1.315, 6.536], [5.191, 4.083, 10.87], [10.732, 4.971, 0.123]], "N": [[5.709, 0.598, 8.436], [3.247, 6.868, 2.848], [4.054, 5.649, 8.463], [6.116, 3.072, 6.142], [5.712, 7.159, 1.496], [3.148, 0.2, 7.361], [1.54, 3.233, 8.352]], "O": [[5.616, 0.511, 1.198], [0.956, 0.626, 9.3], [8.801, 7.769, 6.985], [9.322, 9.242, 4.43], [10.233, 9.684, 8.351], [1.019, 3.302, 0.068], [5.81, 8.978, 7.8], [6.693, 2.345, 10.862], [6.164, 2.706, 3.575], [10.948, 3.082, 6.404], [4.051, 2.918, 7.761], [3.569, 4.654, 0.927], [3.393, 11.244, 10.167], [1.032, 8.865, 9.805], [3.969, 2.376, 10.501], [4.647, 4.9, 3.704], [1.056, 8.663, 2.743], [3.561, 4.611, 5.861], [10.79, 9.361, 0.705], [8.07, 0.022, 2.138], [5.876, 0.081, 5.065], [1.552, 6.284, 4.662], [6.205, 4.458, 1.33], [8.521, 8.474, 1.882], [10.538, 6.714, 3.004], [6.574, 4.318, 9.257], [0.317, 0.612, 0.69], [11.22, 5.994, 9.434], [1.477, 5.734, 7.386], [8.57, 1.777, 4.74], [2.496, 1.966, 2.053], [3.209, 8.184, 0.164], [9.429, 1.52, 11.209], [3.794, 2.049, 4.985], [0.567, 8.457, 6.303], [8.579, 10.794, 6.367], [1.113, 4.53, 2.431], [0.202, 2.16, 3.971], [2.098, 11.32, 3.924], [10.595, 10.916, 2.78], [8.779, 1.34, 8.36], [6.39, 6.102, 6.838], [4.084, 9.632, 2.468], [8.511, 10.072, 10.848], [3.209, 8.571, 8.164], [9.386, 4.057, 1.865], [10.32, 3.548, 9.767], [9.06, 6.249, 11.304], [8.24, 4.665, 4.798], [8.917, 4.54, 7.849], [3.967, 7.384, 5.536], [5.749, 10.152, 10.303], [0.023, 11.268, 6.402], [10.541, 5.8, 6.154], [0.775, 6.577, 0.492]]}}, "structure_relaxed_by_dft": {"cubic_cell_side_angstrom": 11.319, "positions_angstrom": {"Al": [[3.377, 5.924, 4.539], [4.786, 3.507, 4.777], [2.799, 4.466, 7.529], [2.191, 3.534, 1.3], [0.716, 6.645, 6.064], [4.756, 5.538, 2.041], [4.068, 7.976, 1.699], [7.361, 3.084, 4.819]], "Hf": [[5.299, 0.861, 10.588], [10.263, 8.713, 2.754], [9.596, 11.039, 0.872], [1.25, 6.545, 2.398], [0.809, 0.85, 2.716], [9.945, 9.223, 6.35], [8.422, 5.853, 6.471], [11.243, 1.869, 10.417], [2.797, 1.696, 8.931], [4.383, 10.177, 8.624], [4.694, 7.338, 7.327], [5.566, 4.398, 7.604], [5.045, 1.216, 6.592], [11.112, 4.471, 7.961]], "La": [[10.09, 7.998, 10.225], [7.736, 10.466, 8.609], [1.799, 9.881, 0.329], [2.165, 6.779, 9.801], [1.602, 1.703, 5.857], [6.564, 9.469, 1.023], [10.555, 4.269, 4.006], [4.347, 0.712, 3.086], [7.542, 2.43, 1.654], [7.93, 6.137, 1.93], [2.614, 9.011, 4.37]], "Lu": [[7.887, 11.046, 4.349], [1.099, 10.1, 8.012], [8.265, 3.001, 9.423], [9.722, 1.323, 6.519], [5.169, 4.132, 10.81], [10.737, 4.898, 0.205]], "N": [[5.72, 0.608, 8.426], [3.235, 6.84, 2.847], [4.05, 5.635, 8.468], [6.119, 3.062, 6.124], [5.698, 7.162, 1.539], [3.149, 0.208, 7.345], [1.534, 3.234, 8.264]], "O": [[5.611, 0.533, 1.196], [0.939, 0.632, 9.239], [8.764, 7.75, 6.971], [9.259, 9.191, 4.427], [10.221, 9.612, 8.326], [1.079, 3.218, 11.279], [5.799, 8.937, 7.789], [6.652, 2.374, 10.818], [6.129, 2.69, 3.563], [10.921, 3.099, 6.349], [4.062, 2.909, 7.765], [3.53, 4.661, 0.925], [3.377, 11.221, 10.144], [1.044, 8.856, 9.794], [3.946, 2.398, 10.48], [4.62, 4.878, 3.694], [1.047, 8.619, 2.77], [3.569, 4.588, 5.857], [10.768, 9.331, 0.743], [8.025, 0.011, 2.145], [5.833, 0.058, 5.054], [1.516, 6.117, 4.6], [6.171, 4.475, 1.337], [8.492, 8.452, 1.867], [10.494, 6.676, 3.002], [6.588, 4.356, 9.219], [0.295, 0.607, 0.688], [11.205, 5.971, 9.401], [1.484, 5.729, 7.342], [8.552, 1.793, 4.701], [2.486, 1.948, 2.035], [3.219, 8.133, 0.158], [9.355, 1.534, 11.231], [3.786, 2.052, 4.978], [0.593, 8.413, 6.185], [8.567, 10.763, 6.362], [1.004, 4.507, 2.247], [0.219, 2.175, 3.937], [2.1, 11.286, 3.924], [10.544, 10.881, 2.81], [8.857, 1.304, 8.403], [6.354, 6.101, 6.794], [4.039, 9.628, 2.429], [8.487, 10.036, 10.825], [3.172, 8.57, 8.113], [9.346, 4.018, 1.874], [10.307, 3.547, 9.738], [9.041, 6.173, 11.29], [8.189, 4.695, 4.74], [8.882, 4.497, 7.787], [3.9, 7.349, 5.533], [5.726, 10.123, 10.277], [0.032, 11.213, 6.366], [10.491, 5.8, 6.123], [0.726, 6.635, 0.476]]}}, "run_times": ["melt and quench on the learned potential PET-MAD-S 1.6 (with VASP's single points, to correct its pressure), 6 runs (99 to 101 atoms): 7,133 to 8,996 s each on 4 vCPUs (AMD EPYC).", "r²SCAN+rVV10 relaxation in VASP, 6 runs (99 to 101 atoms): 2,982 to 6,614 s each on 16 vCPUs (AMD EPYC).", "r²SCAN response to a field in VASP, 4 runs (99 to 101 atoms): 1,639 to 5,977 s each on 16 vCPUs (AMD EPYC, Intel Xeon).", "r²SCAN+rVV10 force constants in VASP, 4 runs (99 to 101 atoms): 990 to 2,693 s each on 16 vCPUs (AMD EPYC).", "r²SCAN+rVV10 elastic constants in VASP, 6 runs (99 to 101 atoms): 1,784 to 3,655 s each on 16 vCPUs (AMD EPYC, Intel Xeon).", "HSE06 levels in VASP, 4 runs (99 to 101 atoms): 401 to 785 s each on 16 vCPUs (AMD EPYC, Intel Xeon).", "r²SCAN optical spectrum in VASP, 4 runs (99 to 101 atoms): 1,084 to 1,479 s each on 16 vCPUs (AMD EPYC, Intel Xeon)."]}